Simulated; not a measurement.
{"formula": "ReBrCl3", "space_group": "C2/m", "property": "relaxed structure and formation energy", "method": {"name": "r²SCAN+rVV10", "program": "our DFT code", "known_error": "On crystals of molecules or chains in our tests, it missed measured formation enthalpies by 0.07 eV per atom and volumes by 3% on average. Its competing phases and elements may have used any of our builds. Put on one zero, their energies agreed within 0.13 meV per atom in nine of ten, but about one magnetic run in fifty ended in another state."}, "notes": ["The values with spin–orbit coupling rest on a further run, with no atom moved and the spins started along c. All the others leave it out. In our tests on six compounds, our DFT code and VASP differed by 0.01 eV per atom on average in the coupling's effect on the formation energy.", "The hull is built from a list of measured and predicted phases of these elements, in the same method. Most of those were relaxed by a learned potential and then loosely by DFT, which in a few left the potential's cell as it was.", "In our tests the cohesive energies of 22 transition metals missed by 0.4 eV per atom on average, and a compound carries its elements' errors in proportion.", "A label such as Cl1 counts that element's sites, in the structure's order.", "The crystal's structure is within 0.1 Å of space group Immm.", "The formation energy is relative to hcp Re, solid Br₂ and Cl₂ molecules.", "Our list of phases has no other structure of this formula, so none was compared.", "Its gap is called direct or indirect in the zone of the magnetic cell, which is twice as large as the crystal's primitive cell and folds its bands.", "Without a U, the gap in r²SCAN+rVV10 of a compound with moments on an open d shell can be several times too narrow.", "With spin–orbit coupling a gap in r²SCAN+rVV10 is usually too narrow, so it needn't be nearer the real one than the gap without.", "The magnetic orders were compared without spin–orbit coupling, which is strong on Re, and can change which is lowest.", "r²SCAN+rVV10 can choose the wrong magnetic order, or give one to a crystal that really has none."], "values": {"formation_energy_eV_per_atom": -0.767, "energy_above_hull_meV_per_atom": 4, "cohesive_energy_eV_per_atom": 3.45, "band_gap_eV": 1.26, "gap_is_direct": false, "least_direct_gap_eV": 1.33, "density_g_per_cm3": 5.22, "volume_Å3_per_atom": 23.68, "magnetic_order": "antiferromagnetic", "kind_of_order_is_decided_in_this_method": true, "net_moment_μB_per_formula_unit": 0.0, "formation_energy_with_spin_orbit_eV_per_atom": -0.753, "band_gap_with_spin_orbit_eV": 1.1, "dimensions_of_bonding": 1, "is_polar": false, "nearest_neighbours_Å": {"Re–Cl": 2.3, "Re–Br": 2.6}, "neighbours": {"Re": "4 Cl (2 at 2.30 and 2 at 2.34 Å), 2 Br at 2.60 Å and 1 Re at 2.66 Å [ReCl₄Br₂ octahedron, angles 83 to 111°]", "Br": "2 Re at 2.60 Å (97° apart)", "Cl1": "2 Re at 2.34 Å (69° apart)", "Cl2": "1 Re at 2.30 Å"}, "lowest_mixture_of_other_formulas": [{"formula": "ReCl4", "space_group": "P2/c", "share_of_atoms": 0.75, "formation_energy_eV_per_atom": -0.897, "structure_is_from": "the Materials Project"}, {"formula": "ReBr4", "space_group": "P2/c", "share_of_atoms": 0.25, "formation_energy_eV_per_atom": -0.393, "structure_is_by_analogy": true}], "energy_above_that_mixture_meV_per_atom": 4}, "structure": {"cell": {"a": 12.011, "b": 6.563, "c": 7.945, "beta": 130.86}, "sites": [["Re", "4g", 0, 0.203, 0], ["Br", "4i", 0.3111, 0, 0.8162], ["Cl", "4i", 0.2121, 0, 0.2067], ["Cl", "8j", 0.0035, 0.2352, 0.2915]], "relaxed_in": "r²SCAN+rVV10", "before_relaxation": {"source": "a calculated one, made by putting other elements into a structure from the Materials Project or the Crystallography Open Database and relaxing it with the learned potential PET-OMat", "space_group": "C2/m", "cell": {"a": 12.873, "b": 6.603, "c": 8.74, "beta": 130.8}, "sites": [["Re", "4g", 0, 0.1992, 0], ["Br", "4i", 0.3232, 0, 0.8445], ["Cl", "4i", 0.1999, 0, 0.1753], ["Cl", "8j", 0.0181, 0.2305, 0.2795]]}}, "notes_on_the_results": {"notes": ["DFT reaches this structure both by itself and after a learned potential has taken the relaxation's first steps. No distortion of lower symmetry was looked for, except any that an order of spins or orbitals brings, so the crystal may be unstable against one.", "Through its 2 Br and 4 Cl, Re shares edges with 2 Re.", "The strongest bonds, judged by their lengths, form chains, and the shortest contact between those is Cl–Cl at 3.37 Å."]}, "run_times": {"relaxation_and_ground_state": ["Our DFT code, r²SCAN+rVV10 single point, 4 runs (10 atoms): from 7 s (100 k-points, light settings) to 14 s (45 k-points, spin-polarised) on 4 vCPUs, summing to 41 s.", "Our DFT code, r²SCAN+rVV10 single point, 21 runs (spin-polarised): from 3 s (10 atoms, 100 k-points, light settings) to 46 s (20 atoms, 64 k-points, light settings) on 16 vCPUs, summing to 3.7 min.", "Our DFT code, r²SCAN+rVV10 relaxation, 10 runs (spin-polarised): from 4 s (10 atoms, 45 k-points, 2 steps) to 19 s (20 atoms, 96 k-points, 2 steps) on 16 vCPUs, summing to 2.2 min.", "Our DFT code, r²SCAN+rVV10 single point with band energies, 4 runs (20 atoms, spin-polarised): from 8 s (18 k-points, bands at 13 k-points) to 15 s (96 k-points, bands at 67 k-points) on 16 vCPUs, summing to 46 s.", "Our DFT code, r²SCAN+rVV10+SOC single point with band energies, 2 runs (20 atoms, 18 k-points): 26 s (with a search for the band edges over many further k-points) and 30 s (bands at 13 k-points) on 16 vCPUs.", "Together these used 2.1 vCPU-hours."]}}